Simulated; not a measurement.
{"formula": "Ba2As", "space_group": "I4/mmm", "property": "surface energy and work function", "of": {"face": "(1 0 1)", "termination": "half a plane of Ba, with Ba at 0.88 Å and As at 1.76 Å beneath it as cut"}, "method": {"name": "r²SCAN+rVV10 on a slab", "program": "dft", "known_error": "In our r²SCAN tests on four faces of Fe and Ni, work functions were 0.25 to 1.0 eV too low, and Fe's mean surface energy matched measurement; other magnets' are untested."}, "notes": ["The slab was started in the crystal's magnetic order, and no other was tried at the face.", "The surface stress is rough: in our test on one face of a metal, it went from 0.8 to 1.9 N/m with the mesh and the thickness.", "The cut leaves half of one plane on each side, and a face that ends in a whole plane can have very different values.", "The cut breaks 12.9 Ba–As (3.44 to 3.63 Å) bonds per nm², for the two new faces together.", "The slab is bare and stoichiometric. A learned potential (PET-OMat) chose its cut and starting positions, from which r²SCAN+rVV10 relaxed it, with its middle held. A reconstruction may have been missed, and no other thickness was tried."], "caution": "Some of these results are doubtful; see the notes after them.", "structure": {"cell": {"a": 4.972, "c": 17.961}, "sites": [["Ba", "4c", 0, 0.5, 0], ["Ba", "4e", 0, 0, 0.1839], ["As", "4e", 0, 0, 0.3673]], "relaxed_in": "r²SCAN+rVV10", "starting_structure": "a calculated one from the Materials Project", "slab": {"atoms": 36, "thickness_A": 14.4, "surface_cell": {"a": 9.64, "b": 9.94, "gamma": 75.1}}}, "values": {"surface_energy_J_per_m2": 0.48, "work_function_eV": 2.13, "tensile_surface_stress_averaged_over_directions_N_per_m": 0.5, "outer_atoms_move_out_from_slab_middle_A": {"Ba": 0.06}}, "ground_state": {"method": "r²SCAN+rVV10", "program": "dft", "energy_above_hull_meV_per_atom": 65, "magnetic_order": "ferromagnetic", "kind_of_order_is_decided_in_this_method": false}, "notes_on_the_results": {"notes": ["Those differ slightly, which adds to the error of any difference between the runs, and can by itself fail a check.", "Another cut of this face gives 0.51 J/m².", "The remaining notes are on the crystal's structure and ground state.", "The magnetic order is undecided, since the lowest states are too close to rank with confidence. DFT often gives a metal weak moments that the real one lacks, so this one's may not be real."]}, "run_times": {"this_property": ["The learned potential PET-OMat, first guess at the structure, which DFT may not use (6 atoms): 14 s on 4 vCPUs (AMD EPYC).", "The learned potential PET-OMat, screening and relaxations of candidate slabs, 3 runs (at most 96 atoms): from 26 s (1 face) to 3.8 min (12 faces) on 16 vCPUs, summing to 6.2 min.", "r²SCAN+rVV10 relaxation in a fixed cell, 5 runs (spin-polarised, cell with vacuum): from 47 s (12 atoms, 64 k-points, 4 steps) to 6.0 min (36 atoms, 16 k-points, 6 steps) on 16 vCPUs (AMD EPYC), summing to 18 min.", "r²SCAN+rVV10 single point, 7 runs (spin-polarised): from 31 s (6 atoms, 968 k-points) to 5.7 min (36 atoms, 36 k-points, cell with vacuum) on 16 vCPUs (AMD EPYC), summing to 17 min.", "r²SCAN+rVV10 single point (12 atoms, 121 k-points, spin-polarised, cell with vacuum): 1.9 min on 16 vCPUs (AMD EPYC).", "Together these used 12 vCPU-hours.", "These runs were for 5 cuts of its faces together."]}}